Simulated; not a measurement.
{"series": "Light impurities in hexagonal MoC, between the sites", "what_changes": "the guest", "about": "These values are gathered from the members' own records, and the series may have further members that aren't given here. A pair of members is compared in the methods that have both. The methods disagree on it if two put it in opposite orders, each by more than any stated margin, and it's otherwise too close to tell if one is within that margin. Signs are counted likewise. A percentage is null where the mean size is within the margin. Agreement between methods doesn't show that they're right.", "quantities": [{"quantity": "the static solution energy from the guest's element, in eV", "methods_and_checks": ["Calculated in VASP, in an ideal crystal, at r²SCAN's structures, which began from learned potentials' searches. The other methods are single points. We found no sound measurement for this sort of guest and host, so these values are unchecked."], "members": [{"member": "H", "note": "The guest's element is taken as H₂ gas.", "r²SCAN": 0.57, "r²SCAN+rVV10": 0.53, "PBEsol": 0.47, "RPBE": 0.76}, {"member": "N", "note": "The guest's element is taken as N₂ gas. In its lowest form the guest has taken a host atom's site, and pushed that atom out. In the lowest interstitial at least one of the host's atoms has left its own site, which may take a high barrier. The values assume that such an atom stays near, though it may go off altogether and leave the guest with a vacancy. By the quicker settings, the guest in the undisturbed crystal lies about 2.9 eV higher, and would have a higher solution energy, a stronger binding to vacancies and perhaps a lower barrier, by up to that much. Its own record lists a doubt.", "r²SCAN": 2.13, "r²SCAN+rVV10": 1.97, "PBEsol": 1.67, "RPBE": 2.57}, {"member": "F", "note": "The guest's element is taken as F₂ gas.", "r²SCAN": 1.99, "r²SCAN+rVV10": 1.92, "PBEsol": 2.29, "RPBE": 2.7}, {"member": "Cl", "note": "The guest's element is taken as Cl₂ gas. In its lowest form the guest has taken a host atom's site, and pushed that atom out. In the lowest interstitial at least one of the host's atoms has left its own site, which may take a high barrier. The values assume that such an atom stays near, though it may go off altogether and leave the guest with a vacancy. By the quicker settings, the guest in the undisturbed crystal lies about 5.3 eV higher, and would have a higher solution energy, a stronger binding to vacancies and perhaps a lower barrier, by up to that much. Its own record lists a doubt.", "r²SCAN": 6.1, "r²SCAN+rVV10": 5.9, "PBEsol": 5.56, "RPBE": 6.48}], "agreement": {"margin": 0.03, "all methods": {"on_each_member's_sign": {"agree": 4, "disagree": 0}, "on_each_pair's_order": {"agree": 5, "disagree": 1}}, "r²SCAN+rVV10 against r²SCAN": {"on_each_member's_sign": {"agree": 4, "disagree": 0}, "on_each_pair's_order": {"agree": 6, "disagree": 0}, "mean_difference": -0.117, "mean_absolute_difference_as_percent_of_the_mean_size": 4.4, "mean_absolute_difference_in_changes_between_members_as_percent_of_their_mean_size": 3.4}, "PBEsol against r²SCAN": {"on_each_member's_sign": {"agree": 4, "disagree": 0}, "on_each_pair's_order": {"agree": 5, "disagree": 1}, "mean_difference": -0.2, "mean_absolute_difference_as_percent_of_the_mean_size": 13.0, "mean_absolute_difference_in_changes_between_members_as_percent_of_their_mean_size": 17.2}, "RPBE against r²SCAN": {"on_each_member's_sign": {"agree": 4, "disagree": 0}, "on_each_pair's_order": {"agree": 5, "disagree": 1}, "mean_difference": 0.43, "mean_absolute_difference_as_percent_of_the_mean_size": 15.9, "mean_absolute_difference_in_changes_between_members_as_percent_of_their_mean_size": 9.7}}}, {"quantity": "the static migration barrier in the easiest direction, in eV", "methods_and_checks": [{"for": ["H"], "about": "Calculated in VASP, in an ideal crystal, at r²SCAN's structures, which began from learned potentials' searches. The other methods are single points. A check against measurements of hydrogen in compounds had too few cases for a verdict."}, {"for": ["N"], "about": "Calculated in VASP, in an ideal crystal, at r²SCAN's structures, which began from learned potentials' searches. The other methods are single points. A check against measurements of B, C, N or O in compounds had too few cases for a verdict."}, {"for": ["F", "Cl"], "about": "Calculated in VASP, in an ideal crystal, at r²SCAN's structures, which began from learned potentials' searches. The other methods are single points. We found no sound measurement for this sort of guest and host, so these values are unchecked."}], "members": [{"member": "H", "note": "Its own record lists a doubt.", "r²SCAN": 0.51, "r²SCAN+rVV10": 0.51, "PBEsol": 0.33, "RPBE": 0.41}, {"member": "N", "note": "In its lowest form the guest has taken a host atom's site, and pushed that atom out. In the lowest interstitial at least one of the host's atoms has left its own site, which may take a high barrier. The values assume that such an atom stays near, though it may go off altogether and leave the guest with a vacancy. By the quicker settings, the guest in the undisturbed crystal lies about 2.9 eV higher, and would have a higher solution energy, a stronger binding to vacancies and perhaps a lower barrier, by up to that much. With vacancies in equilibrium, r²SCAN has at most about 10^-25 of the guests as interstitials at 400 °C. Its own record lists a doubt.", "r²SCAN": 3.42, "r²SCAN+rVV10": 3.48, "PBEsol": 3.59, "RPBE": 3.18}, {"member": "F", "note": "With vacancies in equilibrium, r²SCAN has at most about 10^-21 of the guests as interstitials at 400 °C.", "r²SCAN": 2.69, "r²SCAN+rVV10": 2.72, "PBEsol": 2.62, "RPBE": 2.41}, {"member": "Cl", "note": "In its lowest form the guest has taken a host atom's site, and pushed that atom out. In the lowest interstitial at least one of the host's atoms has left its own site, which may take a high barrier. The values assume that such an atom stays near, though it may go off altogether and leave the guest with a vacancy. By the quicker settings, the guest in the undisturbed crystal lies about 5.3 eV higher, and would have a higher solution energy, a stronger binding to vacancies and perhaps a lower barrier, by up to that much. With vacancies in equilibrium, r²SCAN has at most about 10^-29 of the guests as interstitials at 400 °C. Its own record lists a doubt.", "r²SCAN": 5.85, "r²SCAN+rVV10": 5.91, "PBEsol": 5.89, "RPBE": 5.37}], "agreement": {"margin": 0.03, "all methods": {"on_each_member's_sign": {"agree": 4, "disagree": 0}, "on_each_pair's_order": {"agree": 6, "disagree": 0}}, "r²SCAN+rVV10 against r²SCAN": {"on_each_member's_sign": {"agree": 4, "disagree": 0}, "on_each_pair's_order": {"agree": 6, "disagree": 0}, "mean_difference": 0.0375, "mean_absolute_difference_as_percent_of_the_mean_size": 1.2, "mean_absolute_difference_in_changes_between_members_as_percent_of_their_mean_size": 1.3}, "PBEsol against r²SCAN": {"on_each_member's_sign": {"agree": 4, "disagree": 0}, "on_each_pair's_order": {"agree": 6, "disagree": 0}, "mean_difference": -0.01, "mean_absolute_difference_as_percent_of_the_mean_size": 3.7, "mean_absolute_difference_in_changes_between_members_as_percent_of_their_mean_size": 6.9}, "RPBE against r²SCAN": {"on_each_member's_sign": {"agree": 4, "disagree": 0}, "on_each_pair's_order": {"agree": 6, "disagree": 0}, "mean_difference": -0.275, "mean_absolute_difference_as_percent_of_the_mean_size": 8.8, "mean_absolute_difference_in_changes_between_members_as_percent_of_their_mean_size": 7.0}}}, {"quantity": "log₁₀ of a lone interstitial's diffusivity in m²/s, in the fastest direction at 400 °C, by transition-state theory with the guest's own vibrations", "methods_and_checks": [{"for": ["H"], "about": "Calculated in VASP, in an ideal crystal, at r²SCAN's structures, which began from learned potentials' searches. The other methods are single points. A check against measurements of hydrogen in compounds had too few cases for a verdict."}, {"for": ["N"], "about": "Calculated in VASP, in an ideal crystal, at r²SCAN's structures, which began from learned potentials' searches. The other methods are single points. A check against measurements of B, C, N or O in compounds had too few cases for a verdict."}, {"for": ["F", "Cl"], "about": "Calculated in VASP, in an ideal crystal, at r²SCAN's structures, which began from learned potentials' searches. The other methods are single points. We found no sound measurement for this sort of guest and host, so these values are unchecked."}], "members": [{"member": "H", "note": "Its own record lists a doubt.", "r²SCAN": -9.0, "r²SCAN+rVV10": -9.0, "PBEsol": -7.6, "RPBE": -8.2}, {"member": "N", "note": "In its lowest form the guest has taken a host atom's site, and pushed that atom out. In the lowest interstitial at least one of the host's atoms has left its own site, which may take a high barrier. The values assume that such an atom stays near, though it may go off altogether and leave the guest with a vacancy. By the quicker settings, the guest in the undisturbed crystal lies about 2.9 eV higher, and would have a higher solution energy, a stronger binding to vacancies and perhaps a lower barrier, by up to that much. With vacancies in equilibrium, r²SCAN has at most about 10^-25 of the guests as interstitials at 400 °C. Its own record lists a doubt.", "r²SCAN": -32.2, "r²SCAN+rVV10": -32.6, "PBEsol": -33.5, "RPBE": -30.4}, {"member": "F", "note": "With vacancies in equilibrium, r²SCAN has at most about 10^-21 of the guests as interstitials at 400 °C.", "r²SCAN": -26.0, "r²SCAN+rVV10": -26.2, "PBEsol": -26.2, "RPBE": -24.6}, {"member": "Cl", "note": "In its lowest form the guest has taken a host atom's site, and pushed that atom out. In the lowest interstitial at least one of the host's atoms has left its own site, which may take a high barrier. The values assume that such an atom stays near, though it may go off altogether and leave the guest with a vacancy. By the quicker settings, the guest in the undisturbed crystal lies about 5.3 eV higher, and would have a higher solution energy, a stronger binding to vacancies and perhaps a lower barrier, by up to that much. With vacancies in equilibrium, r²SCAN has at most about 10^-29 of the guests as interstitials at 400 °C. Its own record lists a doubt.", "r²SCAN": -50.4, "r²SCAN+rVV10": -50.8, "PBEsol": -50.7, "RPBE": -46.8}], "agreement": {"margin": 0.3, "all methods": {"on_each_member's_sign": {"agree": 4, "disagree": 0}, "on_each_pair's_order": {"agree": 6, "disagree": 0}}, "r²SCAN+rVV10 against r²SCAN": {"on_each_member's_sign": {"agree": 4, "disagree": 0}, "on_each_pair's_order": {"agree": 6, "disagree": 0}, "mean_difference": -0.25, "mean_absolute_difference_as_percent_of_the_mean_size": 0.9, "mean_absolute_difference_in_changes_between_members_as_percent_of_their_mean_size": 1.1}, "PBEsol against r²SCAN": {"on_each_member's_sign": {"agree": 4, "disagree": 0}, "on_each_pair's_order": {"agree": 6, "disagree": 0}, "mean_difference": -0.1, "mean_absolute_difference_as_percent_of_the_mean_size": 2.7, "mean_absolute_difference_in_changes_between_members_as_percent_of_their_mean_size": 6.3}, "RPBE against r²SCAN": {"on_each_member's_sign": {"agree": 4, "disagree": 0}, "on_each_pair's_order": {"agree": 6, "disagree": 0}, "mean_difference": 1.9, "mean_absolute_difference_as_percent_of_the_mean_size": 6.5, "mean_absolute_difference_in_changes_between_members_as_percent_of_their_mean_size": 6.7}}}]}